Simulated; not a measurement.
{"formula": "CsBaF3", "space_group": "C2/c", "property": "orbital make-up of the electronic states", "method": {"name": "r²SCAN, with Löwdin's projections of the states", "program": "our DFT code", "known_error": "In our tests on 61 crystals, our DFT code and VASP agreed within 0.05 eV on a centre and 1 point on a share nine times in ten, but another choice of orbitals often changes a share by 10 to 60% of itself, and typically moves a centre by 0.1 eV, or by 0.3 for an early metal's d and 0.7 for a metal's p."}, "notes": ["Our DFT code projects the states on free atoms' orbitals, made orthogonal by Löwdin's method, and our own script averages over energy, so counts and shares are approximate.", "A shell's centre is the mean energy of the middle 80% of its filled states, over all its element's atoms, and its marks are the means around their 10% and 90% points. Its count includes its share of the bonds, so a formally empty shell has one too.", "What a shell has below the lowest energy that is counted, as in the 2s bands of N, O and F, is left out, so its count can be short.", "Energies are from the valence-band top, and states are counted down to −12 eV, or −17 for Cs 5p and Ba 5p. A shell may have gaps between its marks, so its centre is a mean and needn't be a level. Weight in a distant band can pull a mark far out, and the centre too.", "The shares of the highest filled and the lowest empty state are means over any states that are degenerate with them. Those within 0.3 eV can differ, since a flatter band nearby can outweigh that state.", "The empty d shell of Ba is projected on for the shares, and not for the counts.", "The empty d shell of Cs isn't projected on, so the other atoms' shares take in part of that weight.", "The d shell of Ba is wide enough to take in part of the neighbours' states, so its weight in the filled states can be too high.", "These states are calculated without spin–orbit coupling, which would split Ba 5p and Cs 5p.", "The remaining notes are on the crystal's structure and ground state.", "The gap of a halide in r²SCAN is typically 25 to 35% too narrow, by our tests."], "caution": "Some of these results are doubtful; see the notes after them.", "structure": {"cell": {"a": 12.211, "b": 7.053, "c": 12.137, "beta": 108.76}, "sites": [["Cs", "8f", 0.1344, 0.2194, 0.633], ["Ba", "4c", 0.25, 0.25, 0], ["Ba", "4e", 0, 0.2578, 0.25], ["F", "8f", 0.0758, 0.2238, 0.0757], ["F", "8f", 0.148, 0.4802, 0.8358], ["F", "8f", 0.1613, 0.0213, 0.3562]], "relaxed_in": "r²SCAN", "starting_structure": "a calculated one from the Alexandria database"}, "values": {"filled_shells": {"Cs 5p": {"electrons_per_atom": 5.9, "centre_eV": -5.08, "lower_mark_eV": -5.2, "upper_mark_eV": -4.7}, "Ba 5p": {"electrons_per_atom": 5.9, "centre_eV": -8.44, "lower_mark_eV": -8.7, "upper_mark_eV": -6.8}, "F 2p": {"electrons_per_atom": 5.8, "centre_eV": -0.67, "lower_mark_eV": -1.3, "upper_mark_eV": -0.3}}, "shares_within_0.3_eV_of_the_valence_band_top_percent": {"F 2p": 91, "Ba 5d": 1, "the rest": 8}, "shares_within_0.3_eV_of_the_conduction_band_bottom_percent": {"Ba 5d": 4, "F 2p": 1, "the rest": 94}, "shares_of_the_highest_filled_state_percent": {"F 2p": 89, "the rest": 11}, "shares_of_the_lowest_empty_state_percent": {"Ba 5d": 4, "the rest": 96}}, "ground_state": {"method": "r²SCAN", "program": "our DFT code", "energy_above_hull_meV_per_atom": 59, "magnetic_order": "none"}, "notes_on_the_results": {"notes": ["The highest energy at which Cs 5p holds most of the states is −4.97 eV, and the next band begins 3.50 eV above that. The highest energy at which Ba 5p holds most of the states is −8.07 eV, and the next band begins 2.70 eV above that.", "The rest of the states lies in shells that aren't named, such as most elements' outer s, or in no orbital, as between the atoms. At the conduction-band bottom it is so large that the named shells are a poor description. Most metals' empty p shells aren't projected on, so their neighbours' counts and shares take in part of that weight.", "The remaining notes are on the crystal's structure and ground state.", "Learned potentials relaxed some other structures of this formula and put them higher, and DFT didn't calculate them, so one may still be lower."]}, "run_times": {"this_property": ["Our DFT code, r²SCAN single point with density of states, 2 runs (20 atoms, 48 k-points, 405-point k-mesh for the density of states): 60 to 68 s each on 16 vCPUs (Intel Xeon).", "Of these, the runs added for the analysis of the shells (methods run: r²SCAN) used 18 vCPU-minutes.", "Of these, the runs added for the analysis of the band edges (methods run: r²SCAN) used 16 vCPU-minutes.", "A calculation may also rest on runs that weren't added for it."]}}